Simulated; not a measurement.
{"formula": "FeAl2", "space_group": "Pnma", "property": "orbital make-up of the electronic states", "method": {"name": "r²SCAN, with Löwdin's projections of the states", "program": "our DFT code", "known_error": "In our tests on 61 crystals, our DFT code and VASP agreed within 0.05 eV on a centre and 1 point on a share nine times in ten, but another choice of orbitals often changes a share by 10 to 60% of itself, and typically moves a centre by 0.1 eV, or by 0.3 for an early metal's d and 0.7 for a metal's p."}, "notes": ["Our DFT code projects the states on free atoms' orbitals, made orthogonal by Löwdin's method, and our own script averages over energy, so counts and shares are approximate.", "A shell's centre is the mean energy of the middle 80% of its filled states, over all its element's atoms, and its marks are the means around their 10% and 90% points. Its count includes its share of the bonds, so a formally empty shell has one too.", "Energies are from the Fermi level, and states are counted down to −12 eV, or −17 for Al 3p. A shell may have gaps between its marks, so its centre is a mean and needn't be a level. Weight in a distant band can pull a mark far out, and the centre too.", "Densities of states are of both spins, and are converged to about 5%, except beside narrow peaks and in dips. Those at the Fermi level are averaged over about 0.1 eV, so beside a steep edge they take in its tail.", "The rest of the states lies in shells that aren't named, such as most elements' outer s, or in no orbital, as between the atoms. Most metals' empty p shells aren't projected on, so their neighbours' counts and shares take in part of that weight.", "The remaining notes are on the crystal's structure and ground state.", "r²SCAN puts the magnetic metals Cr, Fe and Co too low in energy beside many of their compounds, so one that has been made can seem unstable, most of all where that element is among its competing phases.", "A non-collinear magnetic order, of which none was calculated, may be lower.", "r²SCAN can give a metal moments that are too large, or that the real one lacks, and can choose the wrong order."], "caution": "The crystal's structure or ground state is in some doubt; see the notes after the results.", "values": {"filled_shells": {"Fe 3d": {"electrons_per_atom": 7.0, "centre_eV": -2.22, "lower_mark_eV": -4.1, "upper_mark_eV": -0.8}, "Al 3p": {"electrons_per_atom": 2.3, "centre_eV": -4.39, "lower_mark_eV": -8.6, "upper_mark_eV": -1.2}}, "states_at_the_fermi_level_per_eV_per_atom": 0.41, "mean_states_per_eV_per_atom_in_ranges_from_the_fermi_level": {"−1.5 to 0 eV": 0.67, "−0.3 to 0 eV": 0.38, "0 to 0.3 eV": 0.39, "0 to 1.5 eV": 0.44}, "shares_at_the_fermi_level_percent": {"Fe 3d": 64, "Al 3p": 24, "the rest": 11}, "states_at_the_fermi_level_per_eV_per_atom_of_its_element": {"Fe 3d": 0.79, "Al 3p": 0.15}}, "structure": {"cell": {"a": 4.967, "b": 4.071, "c": 7.838}, "sites": [["Fe", "4c", 0.1651, 0.25, 0.1302], ["Al", "4c", 0.0981, 0.25, 0.8042], ["Al", "4c", 0.1583, 0.25, 0.4529]], "relaxed_in": "r²SCAN", "starting_structure": "a calculated one from the Alexandria database"}, "ground_state": {"method": "r²SCAN", "program": "our DFT code", "energy_above_hull_meV_per_atom": 56, "magnetic_order": "antiferromagnetic"}, "notes_on_the_results": {"notes": ["Within 1.5 eV of the Fermi level the density of states, per eV and atom and averaged over about 0.1 eV, is highest (1.22) at −1.30 eV. Within 1.5 eV of the Fermi level it is lowest (0.24) at −0.35 eV.", "The remaining notes are on the crystal's structure and ground state.", "The crystal lies 56 meV per atom above another structure of this formula, one built by analogy with a form of RuAl₂, in space group I4/mmm.", "In its magnetic order, a distortion strains the crystal by up to 0.3% and shifts atoms by up to 0.03 Å, which is averaged out in the structure that is given."]}, "run_times": {"this_property": ["Our DFT code, r²SCAN single point with density of states (24 atoms, 175 k-points, 936-point k-mesh for the density of states, spin-polarised): 96 s on 16 vCPUs (AMD EPYC)."]}}